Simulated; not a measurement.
{"formula": "NiCo3O8", "space_group": "C2/m", "property": "band gap", "method": {"name": "HSE06, without phonons or spin–orbit coupling", "program": "dft", "known_error": "In our tests on 44 magnetic insulators of 3d metals, HSE06 missed the measured gap, mostly an edge of absorption, by 0.7 eV on average, and was usually too wide."}, "notes": ["Whether the gap is direct is judged in the zone of the magnetic cell, which is twice as large as the crystal's primitive cell and folds its bands.", "If this gap lies between the filled and the empty d levels of Ni, HSE06 may overstate it, since in pyrite it sets such levels over 1 eV farther apart than GW does (Zhang and Jiang, 2021, Front. Chem. 9, 747972).", "Excitations within a partly filled d shell can absorb light far below this gap.", "The remaining notes are on the crystal's structure and ground state.", "r²SCAN+U can choose the wrong magnetic order, or give one to a crystal that really has none.", "With a U, an order of the d orbitals can distort a crystal far more than it really does."], "caution": "The crystal's structure or ground state is in some doubt; see the notes after the results.", "structure": {"cell": {"a": 9.715, "b": 5.495, "c": 5.506, "beta": 123.87}, "sites": [["Ni", "2a", 0, 0, 0], ["Co", "2c", 0, 0, 0.5], ["Co", "4e", 0.25, 0.25, 0], ["O", "4i", 0.2307, 0, 0.2088], ["O", "4i", 0.2339, 0, 0.7593], ["O", "8j", 0.0155, 0.2269, 0.7641]], "relaxed_in": "r²SCAN+U (U = 2.4 eV on Ni and 2.3 eV on Co)", "starting_structure": "a calculated one from the Materials Project"}, "values": {"band_gap_eV": 2.51, "gap_type": "indirect", "least_direct_gap_eV": 2.56, "sizes_of_the_largest_moments_within_atomic_spheres_μB": {"Co": 1.05}}, "ground_state": {"method": "r²SCAN+U", "program": "dft", "energy_above_hull_meV_per_atom": 213, "band_gap_eV": 1.42, "magnetic_order": "antiferromagnetic"}, "notes_on_the_results": {"notes": ["The remaining notes are on the crystal's structure and ground state.", "The crystal's relaxation began in space group R-3m with 12 atoms in the primitive cell, and didn't keep that symmetry.", "Another structure of this formula, one from the Materials Project in space group R-3m, lies 37 meV per atom below the crystal."]}, "run_times": {"this_property": ["HSE06 single point with band energies (24 atoms, 30 k-points, bands at 7 k-points, spin-polarised): 3.7 min on 16 vCPUs (Intel Xeon)."]}}